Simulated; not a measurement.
{"formula": "C8H5F2N3S", "space_group": "P2_1/c", "property": "Bader charges", "method": {"name": "r²SCAN+rVV10, with Bader's analysis of the density", "program": "our DFT code", "known_error": "In our tests on over 100 crystals, our DFT code's and VASP's mean charges of an element differed by 0.01 e in the median, and by about 0.3 e at most, in perchlorates, where our DFT code's match a calculation with all the electrons."}, "notes": ["Sites are numbered by element in the order of the structure's list, and are given only where an element's atoms differ by 0.05 e or more.", "A Bader charge is not an oxidation state: in a salt it's usually smaller, and in an alloy it also counts how the atoms share the space.", "Our own script averages the atoms' charges, and gives any maximum of the density on a bond between two like atoms of a non-metal or metalloid to those atoms.", "The remaining notes are on the crystal's structure and ground state.", "In a crystal of molecules, the gap in r²SCAN+rVV10 was typically 35 to 45% narrower than by G₀W₀ in our tests."], "caution": "The crystal's structure or ground state is in some doubt; see the notes after the results.", "values": {"mean_charges_e": {"C": 0.33, "H": 0.25, "N": -0.94, "S": 0.28, "F": -0.69}, "charges_of_unlike_sites_e": {"C1": 0.04, "C2": 0.0, "C3": 0.5, "C4": 0.03, "C5": 0.07, "C6": 0.49, "C7": 0.49, "C8": 1.04, "H1": 0.1, "H2": 0.08, "H3": 0.1, "H4": 0.48, "H5": 0.51, "N1": -0.74, "N2": -0.75, "N3": -1.33}, "mean_basin_volumes_Å3": {"C": 9.5, "H": 4.8, "N": 14.5, "S": 24.5, "F": 14.6}}, "structure": {"cell": {"a": 8.444, "b": 8.788, "c": 10.799, "beta": 96.93}, "sites": [["C", "4e", 0.0783, 0.2162, 0.1537], ["C", "4e", 0.1063, 0.1564, 0.5834], ["C", "4e", 0.1368, 0.077, 0.1214], ["C", "4e", 0.1892, 0.1699, 0.4804], ["C", "4e", 0.2254, 0.0564, 0.0208], ["C", "4e", 0.2453, 0.1886, 0.9519], ["C", "4e", 0.292, 0.5895, 0.4901], ["C", "4e", 0.3904, 0.6839, 0.9008], ["H", "4e", 0.0129, 0.2236, 0.2336], ["H", "4e", 0.0641, 0.046, 0.6096], ["H", "4e", 0.2136, 0.0733, 0.4236], ["H", "4e", 0.4379, 0.591, 0.7391], ["H", "4e", 0.5038, 0.0166, 0.3752], ["N", "4e", 0.3312, 0.6968, 0.5717], ["N", "4e", 0.3868, 0.6749, 0.023], ["N", "4e", 0.4404, 0.5723, 0.8317], ["S", "4e", 0.3243, 0.6413, 0.3385], ["F", "4e", 0.1036, 0.5447, 0.6892], ["F", "4e", 0.3249, 0.1762, 0.8517]], "relaxed_in": "r²SCAN+rVV10", "starting_structure": "a measured one from the Crystallography Open Database"}, "ground_state": {"method": "r²SCAN+rVV10", "program": "our DFT code", "energy_above_hull_meV_per_atom": 323, "magnetic_order": "none"}, "notes_on_the_results": {"notes": ["The remaining notes are on the crystal's structure and ground state.", "Its volume ends 8% smaller and its cell's a ends 7% shorter than in the measured structure from which it began. The calculation leaves out thermal and zero-point expansion."]}, "run_times": {"this_property": ["Our DFT code, r²SCAN+rVV10 single point with Bader charges (76 atoms, 54 k-points): 45 s on 16 vCPUs (Intel Xeon)."]}}